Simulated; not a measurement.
{"formula": "WPd9Cu2", "space_group": "P4/mmm", "property": "orbital make-up of the electronic states", "method": {"name": "r²SCAN, with Löwdin's projections of the states", "program": "our DFT code", "known_error": "In our tests on 61 crystals, our DFT code and VASP agreed within 0.05 eV on a centre and 1 point on a share nine times in ten, but another choice of orbitals often changes a share by 10 to 60% of itself, and typically moves a centre by 0.1 eV, or by 0.3 for an early metal's d and 0.7 for a metal's p."}, "notes": ["Our DFT code projects the states on free atoms' orbitals, made orthogonal by Löwdin's method, and our own script averages over energy, so counts and shares are approximate.", "A shell's centre is the mean energy of the middle 80% of its filled states, over all its element's atoms, and its marks are the means around their 10% and 90% points. Its count includes its share of the bonds, so a formally empty shell has one too.", "Energies are from the Fermi level, and states are counted down to −12 eV, or −17 for W 5d. A shell may have gaps between its marks, so its centre is a mean and needn't be a level. Weight in a distant band can pull a mark far out, and the centre too.", "Densities of states are of both spins, and are converged to about 5%, except beside narrow peaks and in dips. Those at the Fermi level are averaged over about 0.1 eV, so beside a steep edge they take in its tail.", "The rest of the states lies in shells that aren't named, such as most elements' outer s, or in no orbital, as between the atoms. Most metals' empty p shells aren't projected on, so their neighbours' counts and shares take in part of that weight.", "These states are calculated without spin–orbit coupling, which would split W 5d."], "values": {"filled_shells": {"W 5d": {"electrons_per_atom": 4.7, "centre_eV": -3.56, "lower_mark_eV": -5.8, "upper_mark_eV": -0.6}, "Pd 4d": {"electrons_per_atom": 9.3, "centre_eV": -2.95, "lower_mark_eV": -5.2, "upper_mark_eV": -0.7}, "Cu 3d": {"electrons_per_atom": 9.8, "centre_eV": -2.02, "lower_mark_eV": -3.6, "upper_mark_eV": -0.8}}, "states_at_the_fermi_level_per_eV_per_atom": 0.87, "mean_states_per_eV_per_atom_in_ranges_from_the_fermi_level": {"−1.5 to 0 eV": 1.45, "−0.3 to 0 eV": 1.1, "0 to 0.3 eV": 0.7, "0 to 1.5 eV": 0.56}, "shares_at_the_fermi_level_percent": {"Pd 4d": 68, "W 5d": 12, "Cu 3d": 6, "the rest": 14}, "states_at_the_fermi_level_per_eV_per_atom_of_its_element": {"W 5d": 1.2, "Pd 4d": 0.78, "Cu 3d": 0.33}}, "structure": {"cell": {"a": 3.877, "c": 11.516}, "sites": [["W", "1a", 0, 0, 0], ["Pd", "1c", 0.5, 0.5, 0], ["Pd", "2e", 0, 0.5, 0.5], ["Pd", "2h", 0.5, 0.5, 0.332], ["Pd", "4i", 0, 0.5, 0.1643], ["Cu", "2g", 0, 0, 0.3387]], "relaxed_in": "r²SCAN", "starting_structure": "a calculated one from the Alexandria database"}, "ground_state": {"method": "r²SCAN", "program": "our DFT code", "energy_above_hull_meV_per_atom": 54, "magnetic_order": "none"}, "notes_on_the_results": {"notes": ["Within 1.5 eV of the Fermi level the density of states, per eV and atom and averaged over about 0.1 eV, is highest (2.07) at the lower end of that range. Within 1.5 eV of the Fermi level it is lowest (0.43) at +0.80 eV."]}, "run_times": {"this_property": ["Our DFT code, r²SCAN single point with density of states (12 atoms, 243 k-points, 1,734-point k-mesh for the density of states): 26 s on 16 vCPUs (AMD EPYC)."]}}